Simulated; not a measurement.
{"material": "ZrSi on BP(110)", "family": "semiconductors under one contact", "design": {"semiconductor": "BP", "face": "(110)", "contact": "ZrSi"}, "name": "ZrSi on BP(110)", "semiconductor": "BP", "semiconductor_face": "(110)", "contact": "ZrSi", "contact_structure": "FeB type", "contact_space_group": "Pnma", "spin": "none, so any magnetic order is left out", "terminating_element": null, "segregated_element": null, "method": "Periodic cells of alternating semiconductor and contact, each with two interfaces and its own orientation of the contact, which takes the strain. The learned potential PET-MAD chose each cell's endings and arrangement. Our DFT code then relaxed all but the semiconductor's middle in r²SCAN (PAW, 480 eV). A barrier joins r²SCAN's Fermi level to the bulk's HSE06 band edges through the electrostatic potential in that middle, with spin–orbit coupling in the valence edge. It and the interface energy are means of the cell's two interfaces. The interface energy is against the bulk semiconductor and the strained contact, whose strain energy is the learned potential's, at the chemical potentials given, which are in the middle of any range that is left free, and against the pure element for any added atoms. That with no reservoir has each cell at the potentials that favour it least, of those that the two crystals allow. A relaxation has settled once its forces are under 0.12 eV/Å and the next step promises under 0.03 eV, or once they are under 0.35 eV/Å and two steps have gained under 0.03 eV.", "check_against_measurements": {"summary": "The calculated electron barriers were compared with 84 published values, for cleanly laid metals and a few silicides on 16 semiconductors, and their difference between two semiconductors under one contact was 0.42 eV off (root mean square), or 0.38 eV without two partly finished cases. Diamond, SiC, GaN and ZnO were then set aside, as their barriers had been 0.6 to 1.2 eV off in separate checks of changing the contact, and on the other eleven it was 0.30 eV off, against 0.58 eV for predicting none, with barriers that were 0.16 eV too low on average, and nearly 0.4 eV on ZnS, ZnTe and CdTe. The difference between two contacts on one III–V crystal was worse than predicting none, and so was that between two nitrides or other such compounds on Si or Ge. On Ge, counting a later comparison, six of the seven contacts that were calculated under 0.35 eV measure 0.49 to 0.60. The ordered alloys, InAs, GaSb, AlSb, AlP, BP, BAs, BeTe, CdSe, the polar faces of CdS, compound contacts on any of these but Si and Ge, hole barriers, interface energies and the effect of changing the face are unchecked.", "properties": {"electron barrier": {"bar": "missed, with an error in a change of 0.42 eV, against a bar of 0.40 and 1.50 for predicting no change, once two partly finished cases are counted", "least_change_taken_as_resolved": "0.45 eV"}}, "failed": {"a barrier's change between two contacts on one III–V crystal": "an error in a change of 0.22 eV, against a bar of 0.40 and 0.17 for predicting no change", "a barrier's change between two nitrides or other such compounds on Si or Ge": "an error in a change of 0.36 eV, against a bar of 0.40 and 0.26 for predicting no change"}}, "notes": ["every interface is clean and at 0 K; the search lets the outer 3 to 4 Å of each crystal mix, which for a reactive metal can take up most or all of the contact, as that may be only 11 Å thick", "the search is short and can miss the lowest arrangement, and the barriers have no image lowering or band bending", "the k-mesh is shifted to leave out the zone's centre, so states at a band's very edge aren't sampled; a negative barrier means that the Fermi level lies in the band, and its size is rough", "VASP supplied the band edges' small steps from the k-mesh to the true extrema, and the spin–orbit shift"], "caution": "Some of these results are doubtful; see the notes after them.", "electron_barrier_eV": 1.24, "hole_barrier_eV": 0.71, "hse06_band_gap_eV": 1.95, "interface_energy_J_per_m2": 1.38, "interface_energy_with_no_reservoir_J_per_m2": 2.45, "values_are": "means over the cells", "cells_without_a_result": 0, "barrier_standard_error_eV": 0.08, "barrier_standard_error_is": "from the 0.14 eV by which such a contact's cells usually scatter", "chemical_potentials_against_the_elements_eV": {"B": -0.48, "P": -0.48, "Zr": -0.99, "Si": -0.99}, "cells": [{"contact_face": "(100)", "contact_strains_percent": [-1.6, -2.5], "area_angstrom2": 58.1, "formula": "B46P48Si24Zr30", "electron_barrier_eV": 1.11, "hole_barrier_eV": 0.83, "interface_energy_J_per_m2": 1.43, "k_mesh": [4, 4, 1], "largest_force_eV_per_angstrom": 0.042, "relaxation_settled": true, "thickest_mixed_layer_angstrom": 0.0, "contact_atoms": 54, "contact_atoms_over_3.6_angstrom_from_the_semiconductors": 40, "structure_from_the_learned_potential": {"lattice_angstrom": [[6.409, 0.0, 0.0], [0.0, 9.064, 0.0], [2.66, 0.753, 35.668]], "species": ["Si", "Si", "Si", "Si", "Si", "Si", "Zr", "Zr", "Zr", "Zr", "Zr", "Zr", "P", "B", "B", "B", "P", "P", "P", "P", "B", "P", "P", "P", "B", "B", "B", "B", "P", "B", "P", "B", "P", "B", "P", "B", "P", "B", "P", "B", "P", "B", "P", "B", "P", "B", "P", "B", "P", "B", "P", "B", "P", "B", "P", "B", "P", "B", "P", "B", "P", "B", "P", "B", "P", "B", "P", "B", "P", "B", "P", "B", "P", "B", "P", "B", "P", "B", "P", "B", "P", "B", "P", "B", "P", "B", "P", "B", "P", "B", "P", "B", "B", "B", "P", "P", "P", "B", "P", "P", "P", "P", "B", "B", "B", "P", "Zr", "Zr", "Zr", "Zr", "Zr", "Zr", "Si", "Si", "Si", "Si", "Si", "Si", "Zr", "Zr", "Zr", "Zr", "Zr", "Zr", "Si", "Si", "Si", "Si", "Si", "Si", "Zr", "Zr", "Zr", "Zr", "Zr", "Zr", "Si", "Si", "Si", "Si", "Si", "Si", "Zr", "Zr", "Zr", "Zr", "Zr", "Zr"], "cartesian_positions_angstrom": [[3.334, 7.768, -12.736], [5.374, 4.785, -12.713], [1.065, 1.705, -12.656], [5.57, 7.102, -12.24], [3.327, 1.116, -12.232], [1.277, 4.045, -12.09], [5.344, 2.642, -11.168], [1.309, 8.413, -11.133], [3.306, 5.602, -10.941], [4.682, 8.83, -10.438], [6.402, 5.529, -10.177], [2.037, 2.139, -9.961], [3.52, 3.77, -8.966], [1.622, 6.752, -8.879], [4.714, 2.15, -8.827], [4.728, 6.786, -8.834], [6.375, 3.233, -8.804], [0.013, 7.915, -8.784], [3.103, 7.91, -8.755], [1.617, 1.153, -7.31], [6.397, 4.529, -7.255], [1.613, 5.643, -7.256], [4.765, 1.1, -7.215], [4.817, 5.729, -7.191], [3.259, 4.583, -7.188], [0.014, 0.014, -7.174], [3.168, -0.023, -7.136], [4.829, 6.823, -5.579], [3.208, 3.399, -5.627], [4.803, 2.261, -5.616], [3.2, 7.913, -5.578], [1.595, 6.786, -5.614], [-0.004, 3.398, -5.626], [1.602, 2.265, -5.654], [0.012, 7.946, -5.589], [0.0, 0.0, -4.006], [4.807, 5.665, -4.006], [0.0, 4.532, -4.006], [4.807, 1.133, -4.006], [3.205, 0.0, -4.006], [1.602, 5.665, -4.006], [3.205, 4.532, -4.006], [1.602, 1.133, -4.006], [1.602, 2.266, -2.403], [0.0, 7.931, -2.403], [1.602, 6.798, -2.403], [0.0, 3.399, -2.403], [4.807, 2.266, -2.403], [3.205, 7.931, -2.403], [4.807, 6.798, -2.403], [3.205, 3.399, -2.403], [3.205, 4.532, -0.801], [1.602, 1.133, -0.801], [3.205, 9.064, -0.801], [1.602, 5.665, -0.801], [6.409, 4.532, -0.801], [4.807, 1.133, -0.801], [6.409, 9.064, -0.801], [4.807, 5.665, -0.801], [4.807, 6.798, 0.801], [3.205, 3.399, 0.801], [4.807, 2.266, 0.801], [3.205, 7.931, 0.801], [1.602, 6.798, 0.801], [0.0, 3.399, 0.801], [1.602, 2.266, 0.801], [0.0, 7.931, 0.801], [0.0, 0.0, 2.403], [4.807, 5.665, 2.403], [0.0, 4.532, 2.403], [4.807, 1.133, 2.403], [3.205, 0.0, 2.403], [1.602, 5.665, 2.403], [3.205, 4.532, 2.403], [1.602, 1.133, 2.403], [1.602, 2.266, 4.006], [0.0, 7.931, 4.006], [1.602, 6.798, 4.006], [0.0, 3.399, 4.006], [4.807, 2.266, 4.006], [3.205, 7.931, 4.006], [4.807, 6.798, 4.006], [3.205, 3.399, 4.006], [3.193, 4.518, 5.614], [1.594, 1.129, 5.625], [3.2, -0.005, 5.656], [1.61, 5.677, 5.588], [0.018, 4.555, 5.578], [4.804, 1.131, 5.627], [-0.01, -0.005, 5.616], [4.797, 5.644, 5.576], [4.761, 6.77, 7.132], [1.608, 6.808, 7.173], [4.854, 2.315, 7.187], [0.004, 3.458, 7.189], [6.358, 7.892, 7.213], [3.205, 3.372, 7.257], [1.582, 2.256, 7.256], [3.211, 7.947, 7.314], [4.693, 5.64, 8.75], [1.601, 5.645, 8.782], [1.559, 0.956, 8.806], [6.319, 4.518, 8.828], [6.305, 8.939, 8.828], [3.211, 4.483, 8.879], [5.123, 1.503, 8.963], [3.642, 8.94, 9.964], [1.579, 3.256, 10.175], [6.269, 6.552, 10.441], [4.896, 3.331, 10.942], [2.901, 6.138, 11.129], [0.525, 0.367, 11.17], [2.869, 1.773, 12.086], [4.919, 7.907, 12.235], [0.753, 4.829, 12.24], [2.657, 8.497, 12.653], [0.557, 2.512, 12.712], [4.925, 5.496, 12.737], [2.83, 4.031, 13.71], [4.911, 1.061, 13.749], [0.643, 7.071, 13.756], [6.002, 4.044, 14.772], [1.719, 1.024, 14.713], [3.844, 7.07, 14.736], [3.79, 2.496, 15.751], [5.923, 8.544, 15.748], [1.675, 5.512, 15.741], [3.903, 4.837, 16.335], [6.04, 1.809, 16.336], [1.76, 7.863, 16.325], [1.703, 3.28, 17.318], [3.835, 0.261, 17.319], [5.982, 6.303, 17.318], [4.906, 3.28, 18.352], [0.64, 0.261, 18.353], [2.773, 6.304, 18.345], [2.828, 1.82, 19.341], [4.972, 7.86, 19.331], [0.702, 4.833, 19.333], [4.86, 5.519, 19.915], [0.583, 2.502, 19.921], [2.744, 8.534, 19.925], [2.789, 4.048, 20.952], [4.913, 1.03, 20.931], [0.661, 7.068, 20.894], [5.98, 4.084, 21.917], [1.712, 1.031, 21.91], [3.898, 7.056, 21.956]]}, "structure_relaxed_in_r2scan": {"lattice_angstrom": [[6.409, 0.0, 0.0], [0.0, 9.064, 0.0], [2.659, 0.75, 35.547]], "species": ["Si", "Si", "Si", "Si", "Si", "Si", "Zr", "Zr", "Zr", "Zr", "Zr", "Zr", "P", "B", "B", "B", "P", "P", "P", "P", "B", "P", "P", "P", "B", "B", "B", "B", "P", "B", "P", "B", "P", "B", "P", "B", "P", "B", "P", "B", "P", "B", "P", "B", "P", "B", "P", "B", "P", "B", "P", "B", "P", "B", "P", "B", "P", "B", "P", "B", "P", "B", "P", "B", "P", "B", "P", "B", "P", "B", "P", "B", "P", "B", "P", "B", "P", "B", "P", "B", "P", "B", "P", "B", "P", "B", "P", "B", "P", "B", "P", "B", "B", "B", "P", "P", "P", "B", "P", "P", "P", "P", "B", "B", "B", "P", "Zr", "Zr", "Zr", "Zr", "Zr", "Zr", "Si", "Si", "Si", "Si", "Si", "Si", "Zr", "Zr", "Zr", "Zr", "Zr", "Zr", "Si", "Si", "Si", "Si", "Si", "Si", "Zr", "Zr", "Zr", "Zr", "Zr", "Zr", "Si", "Si", "Si", "Si", "Si", "Si", "Zr", "Zr", "Zr", "Zr", "Zr", "Zr"], "cartesian_positions_angstrom": [[3.343, 7.758, -12.748], [5.393, 4.766, -12.706], [1.069, 1.71, -12.678], [5.593, 7.09, -12.208], [3.33, 1.094, -12.219], [1.283, 4.067, -12.054], [5.372, 2.592, -11.204], [1.337, 8.405, -11.132], [3.334, 5.617, -10.984], [4.668, 8.814, -10.434], [6.396, 5.529, -10.12], [2.048, 2.196, -10.002], [3.514, 3.806, -8.934], [1.624, 6.756, -8.883], [4.668, 2.152, -8.856], [4.736, 6.806, -8.812], [6.344, 3.212, -8.807], [0.021, 7.952, -8.779], [3.109, 7.92, -8.718], [1.633, 1.149, -7.322], [6.383, 4.518, -7.248], [1.594, 5.644, -7.253], [4.754, 1.099, -7.226], [4.821, 5.735, -7.18], [3.254, 4.604, -7.186], [0.012, 0.025, -7.178], [3.167, -0.033, -7.124], [4.826, 6.824, -5.574], [3.207, 3.404, -5.63], [4.8, 2.258, -5.624], [3.198, 7.91, -5.572], [1.588, 6.787, -5.616], [-0.003, 3.393, -5.625], [1.604, 2.263, -5.66], [0.007, 7.951, -5.592], [0.0, 0.0, -4.006], [4.807, 5.665, -4.006], [0.0, 4.532, -4.006], [4.807, 1.133, -4.006], [3.205, 0.0, -4.006], [1.602, 5.665, -4.006], [3.205, 4.532, -4.006], [1.602, 1.133, -4.006], [1.602, 2.266, -2.403], [0.0, 7.931, -2.403], [1.602, 6.798, -2.403], [0.0, 3.399, -2.403], [4.807, 2.266, -2.403], [3.205, 7.931, -2.403], [4.807, 6.798, -2.403], [3.205, 3.399, -2.403], [3.205, 4.532, -0.801], [1.602, 1.133, -0.801], [3.205, 9.064, -0.801], [1.602, 5.665, -0.801], [6.409, 4.532, -0.801], [4.807, 1.133, -0.801], [6.409, 9.064, -0.801], [4.807, 5.665, -0.801], [4.807, 6.798, 0.801], [3.205, 3.399, 0.801], [4.807, 2.266, 0.801], [3.205, 7.931, 0.801], [1.602, 6.798, 0.801], [0.0, 3.399, 0.801], [1.602, 2.266, 0.801], [0.0, 7.931, 0.801], [0.0, 0.0, 2.403], [4.807, 5.665, 2.403], [0.0, 4.532, 2.403], [4.807, 1.133, 2.403], [3.205, 0.0, 2.403], [1.602, 5.665, 2.403], [3.205, 4.532, 2.403], [1.602, 1.133, 2.403], [1.602, 2.266, 4.006], [0.0, 7.931, 4.006], [1.602, 6.798, 4.006], [0.0, 3.399, 4.006], [4.807, 2.266, 4.006], [3.205, 7.931, 4.006], [4.807, 6.798, 4.006], [3.205, 3.399, 4.006], [3.19, 4.52, 5.615], [1.598, 1.126, 5.624], [3.204, -0.004, 5.661], [1.61, 5.683, 5.59], [0.018, 4.559, 5.573], [4.808, 1.135, 5.628], [-0.007, -0.008, 5.623], [4.798, 5.643, 5.571], [4.769, 6.765, 7.122], [1.613, 6.823, 7.174], [4.858, 2.337, 7.182], [0.014, 3.469, 7.177], [6.356, 7.897, 7.224], [3.199, 3.378, 7.252], [1.578, 2.254, 7.246], [3.234, 7.945, 7.321], [4.708, 5.655, 8.715], [1.621, 5.689, 8.777], [1.539, 0.948, 8.805], [6.336, 4.541, 8.809], [6.272, 8.949, 8.852], [3.224, 4.491, 8.881], [5.117, 1.539, 8.929], [3.651, 8.999, 10.004], [1.586, 3.264, 10.122], [6.265, 6.54, 10.435], [4.929, 3.347, 10.982], [2.936, 6.133, 11.132], [0.558, 0.323, 11.202], [2.88, 1.8, 12.054], [4.927, 7.889, 12.22], [0.78, 4.822, 12.211], [2.663, 8.504, 12.678], [0.579, 2.496, 12.707], [4.941, 5.488, 12.75], [2.847, 4.037, 13.668], [4.918, 1.057, 13.694], [0.665, 7.071, 13.718], [6.031, 4.042, 14.763], [1.742, 1.028, 14.729], [3.874, 7.068, 14.741], [3.815, 2.501, 15.696], [5.949, 8.55, 15.698], [1.695, 5.518, 15.693], [3.932, 4.84, 16.302], [6.063, 1.812, 16.303], [1.789, 7.863, 16.294], [1.728, 3.283, 17.245], [3.855, 0.267, 17.242], [6.004, 6.31, 17.245], [4.924, 3.288, 18.312], [0.662, 0.263, 18.301], [2.795, 6.308, 18.307], [2.854, 1.819, 19.257], [5.0, 7.86, 19.246], [0.722, 4.833, 19.251], [4.882, 5.522, 19.852], [0.607, 2.507, 19.854], [2.761, 8.536, 19.86], [2.809, 4.047, 20.82], [4.941, 1.027, 20.809], [0.688, 7.064, 20.79], [5.985, 4.074, 21.857], [1.73, 1.026, 21.832], [3.911, 7.059, 21.886]]}}, {"contact_face": "(110)", "contact_strains_percent": [4.4, -1.5], "area_angstrom2": 43.6, "formula": "B36P43Si13Zr16", "electron_barrier_eV": 1.33, "hole_barrier_eV": 0.61, "interface_energy_J_per_m2": 1.35, "rough_electron_barriers_at_the_semiconductors_upper_and_lower_faces_from_the_field_in_its_middle_eV": [1.25, 1.42], "k_mesh": [6, 4, 1], "largest_force_eV_per_angstrom": 0.102, "relaxation_settled": true, "thickest_mixed_layer_angstrom": 0.0, "contact_atoms": 29, "contact_atoms_over_3.6_angstrom_from_the_semiconductors": 18, "structure_from_the_learned_potential": {"lattice_angstrom": [[3.205, 4.532, 0.0], [-6.409, 4.532, 0.0], [-4.572, 0.412, 34.407]], "species": ["Si", "Si", "Zr", "Zr", "Si", "Zr", "Zr", "P", "P", "P", "P", "B", "B", "P", "P", "B", "P", "P", "P", "B", "B", "B", "P", "B", "P", "B", "P", "B", "P", "B", "P", "B", "P", "B", "P", "B", "P", "B", "P", "B", "P", "B", "P", "B", "P", "B", "P", "B", "P", "B", "P", "B", "P", "B", "P", "B", "P", "B", "P", "B", "P", "B", "P", "B", "P", "B", "P", "B", "P", "B", "P", "P", "B", "B", "P", "P", "B", "B", "P", "P", "B", "B", "P", "P", "P", "P", "Zr", "Zr", "Si", "Si", "Zr", "Zr", "Si", "Si", "Zr", "Zr", "Si", "Si", "Zr", "Zr", "Si", "Si", "Zr", "Zr", "Si", "Si", "Zr", "Zr"], "cartesian_positions_angstrom": [[-3.25, 7.649, -14.048], [-1.982, 3.545, -13.843], [-1.129, 6.174, -13.413], [0.573, 3.181, -12.85], [-1.748, 1.51, -12.555], [-2.994, 8.835, -11.567], [-2.727, 3.953, -11.306], [-2.089, 6.434, -10.832], [-4.483, 6.224, -10.786], [-0.158, 4.301, -10.586], [-1.703, 1.208, -10.341], [-4.707, 6.822, -8.856], [-1.646, 6.866, -8.863], [-3.184, 8.066, -8.836], [-3.208, 3.415, -8.788], [-1.637, 2.26, -8.702], [0.031, 3.266, -8.713], [-1.61, 5.657, -7.284], [-4.777, 5.679, -7.244], [-0.008, 4.516, -7.199], [-3.204, 4.536, -7.204], [0.019, 0.039, -7.197], [1.594, 5.634, -7.161], [-1.596, 6.79, -5.641], [-3.207, 3.404, -5.607], [1.615, 2.274, -5.624], [-3.19, 7.937, -5.617], [-1.613, 2.268, -5.591], [-0.005, 3.39, -5.598], [-3.205, 4.532, -4.006], [-1.602, 5.665, -4.006], [0.0, 0.0, -4.006], [-4.807, 5.665, -4.006], [0.0, 4.532, -4.006], [-1.602, 1.133, -4.006], [-1.602, 6.798, -2.403], [-3.205, 3.399, -2.403], [1.602, 2.266, -2.403], [-3.205, 7.931, -2.403], [-1.602, 2.266, -2.403], [0.0, 3.399, -2.403], [-3.205, 4.532, -0.801], [-1.602, 5.665, -0.801], [0.0, 0.0, -0.801], [-4.807, 5.665, -0.801], [0.0, 4.532, -0.801], [-1.602, 1.133, -0.801], [-1.602, 6.798, 0.801], [-3.205, 3.399, 0.801], [1.602, 2.266, 0.801], [-3.205, 7.931, 0.801], [-1.602, 2.266, 0.801], [0.0, 3.399, 0.801], [-3.205, 4.532, 2.403], [-1.602, 5.665, 2.403], [0.0, 0.0, 2.403], [-4.807, 5.665, 2.403], [0.0, 4.532, 2.403], [-1.602, 1.133, 2.403], [-1.602, 6.798, 4.006], [-3.205, 3.399, 4.006], [1.602, 2.266, 4.006], [-3.205, 7.931, 4.006], [-1.602, 2.266, 4.006], [0.0, 3.399, 4.006], [-3.214, 4.519, 5.593], [-1.617, 5.652, 5.603], [0.007, 0.007, 5.623], [-4.805, 5.677, 5.61], [-0.003, 4.536, 5.62], [-1.597, 1.136, 5.635], [-3.223, 3.335, 7.158], [1.607, 2.313, 7.195], [-1.643, 6.759, 7.212], [-0.002, 3.415, 7.233], [-3.2, 7.946, 7.242], [-1.581, 2.256, 7.271], [-3.295, 4.493, 8.678], [-4.8, 5.733, 8.768], [-1.667, 5.586, 8.813], [0.024, 4.573, 8.818], [-6.366, 4.581, 8.846], [-1.582, 1.179, 8.958], [-3.668, 3.186, 10.104], [0.125, 3.674, 10.548], [-2.608, 8.103, 10.555], [-3.427, 5.55, 11.055], [-1.848, 2.231, 11.587], [-0.994, 4.964, 12.061], [0.32, 0.723, 12.26], [1.255, 3.419, 12.824], [-1.902, 7.369, 13.29], [-4.142, 5.597, 13.714], [0.231, 5.859, 13.962], [-2.067, 4.004, 14.415], [-0.401, 1.181, 14.911], [0.493, 3.865, 15.383], [-4.726, 4.158, 15.64], [-3.738, 6.949, 16.071], [-0.52, 6.321, 16.567], [-2.744, 4.572, 17.002], [1.644, 4.881, 17.292], [-0.658, 3.022, 17.735], [-5.396, 4.721, 18.217], [1.913, 2.872, 18.669], [-3.315, 3.152, 18.937], [-2.317, 5.938, 19.343], [0.857, 5.312, 19.86]]}, "structure_relaxed_in_r2scan": {"lattice_angstrom": [[3.205, 4.532, 0.0], [-6.409, 4.532, 0.0], [-4.467, 0.332, 34.412]], "species": ["Si", "Si", "Zr", "Zr", "Si", "Zr", "Zr", "P", "P", "P", "P", "B", "B", "P", "P", "B", "P", "P", "P", "B", "B", "B", "P", "B", "P", "B", "P", "B", "P", "B", "P", "B", "P", "B", "P", "B", "P", "B", "P", "B", "P", "B", "P", "B", "P", "B", "P", "B", "P", "B", "P", "B", "P", "B", "P", "B", "P", "B", "P", "B", "P", "B", "P", "B", "P", "B", "P", "B", "P", "B", "P", "P", "B", "B", "P", "P", "B", "B", "P", "P", "B", "B", "P", "P", "P", "P", "Zr", "Zr", "Si", "Si", "Zr", "Zr", "Si", "Si", "Zr", "Zr", "Si", "Si", "Zr", "Zr", "Si", "Si", "Zr", "Zr", "Si", "Si", "Zr", "Zr"], "cartesian_positions_angstrom": [[-3.281, 7.685, -14.019], [-1.99, 3.586, -13.845], [-1.127, 6.22, -13.446], [0.55, 3.209, -12.824], [-1.778, 1.58, -12.542], [-3.054, 8.878, -11.502], [-2.749, 3.995, -11.311], [-2.029, 6.505, -10.85], [-4.502, 6.246, -10.813], [-0.216, 4.284, -10.553], [-1.817, 1.215, -10.337], [-4.706, 6.81, -8.858], [-1.629, 6.876, -8.862], [-3.18, 8.067, -8.838], [-3.196, 3.427, -8.772], [-1.65, 2.24, -8.681], [0.028, 3.245, -8.7], [-1.602, 5.655, -7.282], [-4.769, 5.674, -7.232], [-0.006, 4.502, -7.194], [-3.197, 4.539, -7.188], [0.025, 0.033, -7.191], [1.6, 5.62, -7.149], [-1.592, 6.789, -5.638], [-3.201, 3.403, -5.604], [1.615, 2.274, -5.621], [-3.186, 7.934, -5.616], [-1.612, 2.261, -5.588], [-0.004, 3.385, -5.593], [-3.205, 4.532, -4.006], [-1.602, 5.665, -4.006], [0.0, 0.0, -4.006], [-4.807, 5.665, -4.006], [0.0, 4.532, -4.006], [-1.602, 1.133, -4.006], [-1.602, 6.798, -2.403], [-3.205, 3.399, -2.403], [1.602, 2.266, -2.403], [-3.205, 7.931, -2.403], [-1.602, 2.266, -2.403], [0.0, 3.399, -2.403], [-3.205, 4.532, -0.801], [-1.602, 5.665, -0.801], [0.0, 0.0, -0.801], [-4.807, 5.665, -0.801], [0.0, 4.532, -0.801], [-1.602, 1.133, -0.801], [-1.602, 6.798, 0.801], [-3.205, 3.399, 0.801], [1.602, 2.266, 0.801], [-3.205, 7.931, 0.801], [-1.602, 2.266, 0.801], [0.0, 3.399, 0.801], [-3.205, 4.532, 2.403], [-1.602, 5.665, 2.403], [0.0, 0.0, 2.403], [-4.807, 5.665, 2.403], [0.0, 4.532, 2.403], [-1.602, 1.133, 2.403], [-1.602, 6.798, 4.006], [-3.205, 3.399, 4.006], [1.602, 2.266, 4.006], [-3.205, 7.931, 4.006], [-1.602, 2.266, 4.006], [0.0, 3.399, 4.006], [-3.216, 4.52, 5.594], [-1.617, 5.653, 5.6], [0.003, 0.009, 5.616], [-4.807, 5.675, 5.602], [-0.004, 4.541, 5.615], [-1.597, 1.138, 5.629], [-3.221, 3.346, 7.166], [1.607, 2.313, 7.174], [-1.642, 6.767, 7.206], [-0.0, 3.421, 7.224], [-3.202, 7.944, 7.225], [-1.581, 2.264, 7.256], [-3.284, 4.506, 8.687], [-4.805, 5.738, 8.75], [-1.66, 5.598, 8.796], [0.026, 4.586, 8.814], [-6.364, 4.578, 8.826], [-1.57, 1.186, 8.939], [-3.693, 3.183, 10.106], [0.118, 3.711, 10.546], [-2.637, 8.106, 10.526], [-3.507, 5.571, 11.046], [-1.864, 2.228, 11.6], [-1.064, 4.984, 12.044], [0.26, 0.72, 12.276], [1.203, 3.427, 12.82], [-1.9, 7.397, 13.24], [-4.154, 5.62, 13.694], [0.235, 5.88, 13.948], [-2.041, 4.043, 14.418], [-0.399, 1.146, 14.924], [0.511, 3.884, 15.392], [-4.689, 4.147, 15.615], [-3.731, 6.94, 16.063], [-0.474, 6.328, 16.56], [-2.716, 4.572, 17.02], [1.684, 4.879, 17.299], [-0.607, 3.039, 17.742], [-5.362, 4.68, 18.192], [1.977, 2.859, 18.667], [-3.252, 3.116, 18.958], [-2.287, 5.886, 19.369], [0.948, 5.275, 19.867]]}}, {"contact_face": "(100)", "contact_strains_percent": [4.4, 3.5], "area_angstrom2": 43.6, "formula": "B36P40Si12Zr16", "electron_barrier_eV": 1.26, "hole_barrier_eV": 0.69, "interface_energy_J_per_m2": 1.37, "rough_electron_barriers_at_the_semiconductors_upper_and_lower_faces_from_the_field_in_its_middle_eV": [1.45, 1.07], "k_mesh": [6, 4, 1], "largest_force_eV_per_angstrom": 0.089, "relaxation_settled": true, "thickest_mixed_layer_angstrom": 0.0, "contact_atoms": 28, "contact_atoms_over_3.6_angstrom_from_the_semiconductors": 17, "structure_from_the_learned_potential": {"lattice_angstrom": [[3.205, 4.532, 0.0], [-6.409, 4.532, 0.0], [-0.626, 3.742, 33.448]], "species": ["Si", "Si", "Si", "Si", "Zr", "Zr", "Zr", "Zr", "P", "P", "B", "P", "B", "B", "P", "P", "B", "P", "B", "P", "B", "B", "P", "B", "P", "B", "P", "B", "P", "B", "P", "B", "P", "B", "P", "B", "P", "B", "P", "B", "P", "B", "P", "B", "P", "B", "P", "B", "P", "B", "P", "B", "P", "B", "P", "B", "P", "B", "P", "B", "P", "B", "P", "B", "P", "B", "P", "B", "P", "P", "B", "P", "B", "B", "P", "B", "P", "B", "B", "P", "P", "P", "P", "P", "Zr", "Zr", "Zr", "Zr", "Si", "Si", "Si", "Si", "Zr", "Zr", "Zr", "Zr", "Si", "Si", "Si", "Si", "Zr", "Zr", "Zr", "Zr"], "cartesian_positions_angstrom": [[-2.517, 4.581, -13.273], [0.668, 2.268, -13.22], [-1.733, 2.12, -12.686], [-5.055, 4.475, -12.639], [-0.115, 4.46, -11.748], [-3.468, 6.825, -11.685], [-3.36, 3.237, -10.931], [-0.133, 1.197, -10.607], [-1.754, 5.634, -10.255], [0.034, 3.419, -9.029], [-4.789, 6.792, -8.922], [-3.21, 7.962, -8.931], [-1.594, 2.281, -8.821], [-1.613, 6.8, -8.713], [-3.17, 3.337, -8.526], [-4.806, 5.688, -7.285], [0.006, 4.52, -7.272], [-1.591, 1.121, -7.266], [0.004, 0.009, -7.248], [-1.592, 5.653, -7.164], [-3.21, 4.58, -7.102], [-1.594, 6.804, -5.586], [-3.202, 3.398, -5.561], [1.603, 2.264, -5.634], [-3.204, 7.936, -5.635], [-1.604, 2.255, -5.624], [0.003, 3.392, -5.646], [-3.205, 4.532, -4.006], [-1.602, 5.665, -4.006], [0.0, 0.0, -4.006], [-4.807, 5.665, -4.006], [0.0, 4.532, -4.006], [-1.602, 1.133, -4.006], [-1.602, 6.798, -2.403], [-3.205, 3.399, -2.403], [1.602, 2.266, -2.403], [-3.205, 7.931, -2.403], [-1.602, 2.266, -2.403], [0.0, 3.399, -2.403], [-3.205, 4.532, -0.801], [-1.602, 5.665, -0.801], [0.0, 0.0, -0.801], [-4.807, 5.665, -0.801], [0.0, 4.532, -0.801], [-1.602, 1.133, -0.801], [-1.602, 6.798, 0.801], [-3.205, 3.399, 0.801], [1.602, 2.266, 0.801], [-3.205, 7.931, 0.801], [-1.602, 2.266, 0.801], [0.0, 3.399, 0.801], [-3.205, 4.532, 2.403], [-1.602, 5.665, 2.403], [0.0, 0.0, 2.403], [-4.807, 5.665, 2.403], [0.0, 4.532, 2.403], [-1.602, 1.133, 2.403], [-1.602, 6.798, 4.006], [-3.205, 3.399, 4.006], [1.602, 2.266, 4.006], [-3.205, 7.931, 4.006], [-1.602, 2.266, 4.006], [0.0, 3.399, 4.006], [-3.201, 4.539, 5.622], [-1.596, 5.67, 5.616], [-0.002, -0.004, 5.604], [-4.81, 5.665, 5.62], [-0.01, 4.521, 5.616], [-1.613, 1.125, 5.604], [-3.198, 7.904, 7.188], [-1.639, 2.261, 7.203], [-0.022, 3.364, 7.212], [-1.572, 6.809, 7.214], [1.59, 2.277, 7.225], [-3.202, 3.422, 7.244], [0.005, 0.029, 8.697], [1.56, 5.596, 8.743], [-3.188, 4.637, 8.784], [-0.063, 4.427, 8.836], [-1.561, 5.729, 8.857], [-4.816, 5.717, 8.866], [-3.172, 8.297, 10.479], [-0.206, 3.192, 10.496], [-3.145, 4.369, 10.723], [1.379, 5.164, 11.307], [-1.484, 6.799, 11.409], [-4.889, 6.092, 11.722], [-1.607, 3.673, 12.606], [-3.196, 8.266, 13.157], [0.024, 5.984, 13.474], [0.85, 3.614, 13.854], [-2.526, 5.936, 13.898], [-4.075, 3.717, 14.796], [-0.731, 1.4, 14.774], [-0.789, 4.812, 15.87], [-3.983, 7.128, 15.872], [-2.419, 2.525, 16.721], [-5.616, 4.814, 16.766], [-3.163, 4.873, 17.33], [0.041, 2.608, 17.331], [-1.574, 7.099, 18.245], [1.603, 4.847, 18.25], [-1.585, 3.682, 19.281], [-4.776, 6.003, 19.279]]}, "structure_relaxed_in_r2scan": {"lattice_angstrom": [[3.205, 4.532, 0.0], [-6.409, 4.532, 0.0], [-0.554, 3.677, 33.264]], "species": ["Si", "Si", "Si", "Si", "Zr", "Zr", "Zr", "Zr", "P", "P", "B", "P", "B", "B", "P", "P", "B", "P", "B", "P", "B", "B", "P", "B", "P", "B", "P", "B", "P", "B", "P", "B", "P", "B", "P", "B", "P", "B", "P", "B", "P", "B", "P", "B", "P", "B", "P", "B", "P", "B", "P", "B", "P", "B", "P", "B", "P", "B", "P", "B", "P", "B", "P", "B", "P", "B", "P", "B", "P", "P", "B", "P", "B", "B", "P", "B", "P", "B", "B", "P", "P", "P", "P", "P", "Zr", "Zr", "Zr", "Zr", "Si", "Si", "Si", "Si", "Zr", "Zr", "Zr", "Zr", "Si", "Si", "Si", "Si", "Zr", "Zr", "Zr", "Zr"], "cartesian_positions_angstrom": [[-2.487, 4.605, -13.223], [0.679, 2.281, -13.19], [-1.713, 2.2, -12.694], [-5.004, 4.497, -12.62], [-0.088, 4.461, -11.724], [-3.499, 6.833, -11.648], [-3.332, 3.276, -10.912], [-0.126, 1.262, -10.627], [-1.696, 5.691, -10.269], [0.03, 3.408, -9.035], [-4.792, 6.787, -8.926], [-3.226, 7.964, -8.925], [-1.622, 2.259, -8.832], [-1.618, 6.824, -8.702], [-3.164, 3.356, -8.511], [-4.808, 5.684, -7.277], [-0.008, 4.526, -7.26], [-1.602, 1.115, -7.262], [-0.003, 0.01, -7.245], [-1.602, 5.665, -7.154], [-3.21, 4.582, -7.086], [-1.596, 6.804, -5.579], [-3.204, 3.398, -5.558], [1.599, 2.264, -5.635], [-3.204, 7.934, -5.631], [-1.609, 2.252, -5.622], [-0.002, 3.388, -5.643], [-3.205, 4.532, -4.006], [-1.602, 5.665, -4.006], [0.0, 0.0, -4.006], [-4.807, 5.665, -4.006], [0.0, 4.532, -4.006], [-1.602, 1.133, -4.006], [-1.602, 6.798, -2.403], [-3.205, 3.399, -2.403], [1.602, 2.266, -2.403], [-3.205, 7.931, -2.403], [-1.602, 2.266, -2.403], [0.0, 3.399, -2.403], [-3.205, 4.532, -0.801], [-1.602, 5.665, -0.801], [0.0, 0.0, -0.801], [-4.807, 5.665, -0.801], [0.0, 4.532, -0.801], [-1.602, 1.133, -0.801], [-1.602, 6.798, 0.801], [-3.205, 3.399, 0.801], [1.602, 2.266, 0.801], [-3.205, 7.931, 0.801], [-1.602, 2.266, 0.801], [0.0, 3.399, 0.801], [-3.205, 4.532, 2.403], [-1.602, 5.665, 2.403], [0.0, 0.0, 2.403], [-4.807, 5.665, 2.403], [0.0, 4.532, 2.403], [-1.602, 1.133, 2.403], [-1.602, 6.798, 4.006], [-3.205, 3.399, 4.006], [1.602, 2.266, 4.006], [-3.205, 7.931, 4.006], [-1.602, 2.266, 4.006], [0.0, 3.399, 4.006], [-3.208, 4.541, 5.614], [-1.607, 5.677, 5.611], [-0.009, 0.0, 5.614], [-4.813, 5.666, 5.619], [-0.018, 4.529, 5.606], [-1.619, 1.124, 5.594], [-3.216, 7.921, 7.215], [-1.642, 2.271, 7.17], [-0.027, 3.371, 7.189], [-1.589, 6.818, 7.207], [1.58, 2.276, 7.222], [-3.216, 3.419, 7.224], [-0.023, 0.04, 8.778], [1.538, 5.644, 8.732], [-3.201, 4.622, 8.775], [-0.078, 4.438, 8.814], [-1.586, 5.706, 8.816], [-4.826, 5.712, 8.857], [-3.228, 8.102, 10.508], [-0.179, 3.248, 10.466], [-3.152, 4.208, 10.692], [1.477, 5.205, 11.242], [-1.411, 6.704, 11.365], [-4.828, 6.161, 11.646], [-1.515, 3.695, 12.591], [-3.038, 8.332, 13.047], [0.144, 5.982, 13.442], [0.989, 3.601, 13.793], [-2.416, 5.927, 13.857], [-3.988, 3.708, 14.754], [-0.596, 1.368, 14.706], [-0.682, 4.766, 15.819], [-3.892, 7.096, 15.854], [-2.295, 2.523, 16.649], [-5.508, 4.8, 16.717], [-3.065, 4.838, 17.229], [0.133, 2.566, 17.229], [-1.466, 7.087, 18.103], [1.71, 4.822, 18.126], [-1.475, 3.666, 19.168], [-4.688, 5.957, 19.165]]}}], "notes_on_the_results": {"notes": ["in cells 2 and 3 the two interfaces together are rich in the semiconductor's anions, as the search could choose among a face's endings and add atoms; a real contact with fewer to draw on could have another barrier", "the search could add or remove atoms at the chemical potentials given, as if from a reservoir, and the interface energy includes what that gained; had the two crystals been their only source, with pure elements left over, the same cells would give 2.45 J/m², or less if those elements reacted in turn"]}, "run_times": ["structure search with the learned potential PET-MAD, 3 runs (104 to 148 atoms): 599 to 881 s each on 16 vCPUs (AMD EPYC).", "r²SCAN relaxation in our DFT code, 3 runs (104 to 148 atoms): 47 to 148 s each on 16 vCPUs (AMD EPYC).", "r²SCAN single point in our DFT code (148 atoms): 381 s on 16 vCPUs (AMD EPYC).", "r²SCAN single point in our DFT code, 2 runs (104 to 108 atoms): 58 to 71 s each on 16 vCPUs (AMD EPYC)."]}